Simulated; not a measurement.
{"formula": "ZnTaNbO6", "space_group": "P-31c", "property": "effective masses", "method": {"name": "r²SCAN without spin–orbit coupling or phonons, as the bare bands' conductivity masses, averaged over each edge's carriers at 300 K", "program": "The DFT code and BoltzTraP2 26.3.1", "known_error": "In our tests against HSE06 with spin–orbit coupling, r²SCAN's mean masses were 8% off for the electrons of 12 semiconductors and 13% off for the holes of nine, which were mostly too light."}, "notes": ["A carrier's mass is the harmonic mean over directions.", "The distance to the next band is the least at one k-point, among the states within 0.1 eV of the edge.", "Coordinates of k are in the reciprocal axes of the conventional cell.", "The remaining notes are on the crystal's structure and ground state.", "In a wide-gap oxide of Ti, V, Nb, Ta, Mo or W, the gap in r²SCAN is typically 0 to 15% below the measured edge of absorption, by our tests."], "caution": "The crystal's structure or ground state is in some doubt; see the notes after the results.", "structure": {"cell": {"a": 5.186, "c": 8.923}, "sites": [["Zn", "2b", 0, 0, 0], ["Ta", "2c", "1/3", "2/3", 0.25], ["Nb", "2d", "2/3", "1/3", 0.25], ["O", "12i", 0.0005, 0.3504, 0.1323]], "relaxed_in": "r²SCAN", "starting_structure": "a calculated one from the Alexandria database"}, "values": {"electron_mass_mₑ": 1.2, "electron_masses_by_direction_mₑ": {"in the ab plane": 1.2, "along c": 1.4}, "electron_density_of_states_mass_mₑ": 2.0, "effective_density_of_conduction_states_at_300_K_per_cm3": 7.2e+19, "conduction_bottom_at": "near k = (0.34, 0.31, 0.46)", "distance_to_the_next_conduction_band_eV": 0.22, "hole_mass_mₑ": 2.0, "hole_masses_by_direction_mₑ": {"in the ab plane": 3.6, "along c": 1.1}, "hole_density_of_states_mass_mₑ": 11, "effective_density_of_valence_states_at_300_K_per_cm3": 8.7e+20, "valence_top_at": "near k = (0.16, 0.16, 0.08)", "distance_to_the_next_valence_band_eV": 0.0}, "ground_state": {"method": "r²SCAN", "program": "dft", "energy_above_hull_meV_per_atom": 102, "magnetic_order": "none"}, "notes_on_the_results": {"notes": ["The valence band comes within 0.02 eV of its top at a point near k = (0.25, 0, 0) too.", "The remaining notes are on the crystal's structure and ground state.", "Another structure of this formula, one built by analogy with a form of MnTaNbO₆, in space group P2_12_12, lies 102 meV per atom below the crystal."]}, "run_times": {"this_property": ["r²SCAN single point with band energies, 2 runs (18 atoms, 48 k-points): 12 s (bands at 40 k-points) and 21 s (bands at 2 k-points) on 4 vCPUs.", "r²SCAN single point with band energies, 5 runs (18 atoms, 48 k-points): from 12 s (bands at 128 k-points) to 30 s (bands at 320 k-points) on 16 vCPUs (AMD EPYC), summing to 91 s.", "BoltzTraP2, band interpolation and Boltzmann transport (18 atoms, 11 bands, 653 irreducible k-points): 52 s on 4 vCPUs (Intel Xeon).", "Together these used 30 vCPU-minutes."]}}